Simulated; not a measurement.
{"material": "amorphous Ti₅₉La₄₁ oxide", "nominal_atomic_percent": {"La": 14.67, "O": 64.22, "Ti": 21.11}, "how_its_cells_were_made": "The learned potential PET-MAD-S 1.6 cooled 6 melts of about 100 atoms (starting temperature 3500 to 4100 K) at 76 to 91 K/ps, with its pressure corrected to DFT's, to 45% of their starting temperature, and then to 300 K in a few ps. VASP, in r²SCAN+rVV10 without spin, then relaxed each glass's atoms and volume at 0 K. Springs kept the hot anions from pairing. So fast a quench leaves more disorder than a real glass has, and the composition may really crystallise or unmix.", "cell": "Number 4 of 6. One cell's values scatter about the glass's.", "atoms_in_the_cell": {"La": 14, "O": 63, "Ti": 21}, "structure": {"method": "A learned potential's quench, last relaxed in r²SCAN+rVV10 by our DFT code.", "cubic_cell_side_angstrom": 11.002, "positions_angstrom": {"La": [[1.29, 3.37, 9.85], [5.17, 2.64, 10.11], [6.91, 7.41, 8.73], [6.3, 0.21, 6.75], [10.5, 5.13, 7.09], [1.83, 6.35, 2.57], [0.38, 0.69, 6.45], [3.5, 5.91, 8.05], [4.13, 8.86, 0.37], [6.21, 4.56, 5.8], [5.74, 8.66, 4.29], [6.44, 1.51, 2.95], [7.96, 8.2, 1.22], [9.92, 1.65, 1.46]], "O": [[8.24, 3.26, 1.74], [7.3, 10.15, 2.75], [0.66, 5.67, 9.32], [3.89, 2.81, 1.17], [2.83, 6.84, 0.57], [5.83, 3.91, 3.29], [3.51, 8.38, 3.33], [10.32, 9.91, 7.85], [7.53, 3.55, 9.78], [1.55, 8.89, 1.76], [5.94, 4.75, 0.55], [10.17, 10.35, 2.2], [2.49, 7.75, 7.16], [4.95, 9.24, 6.63], [6.47, 9.34, 10.57], [0.87, 8.0, 4.12], [8.98, 8.3, 3.39], [8.79, 1.27, 7.01], [8.21, 3.74, 7.02], [4.0, 1.86, 3.3], [6.74, 1.03, 0.59], [2.53, 10.1, 5.34], [8.83, 1.18, 3.86], [3.09, 1.76, 9.31], [0.79, 10.1, 10.45], [9.14, 9.92, 10.75], [8.99, 1.15, 9.82], [9.84, 4.64, 0.15], [7.86, 5.74, 2.11], [7.74, 9.79, 5.31], [1.17, 1.9, 0.88], [10.34, 6.01, 3.07], [2.08, 3.98, 3.01], [10.43, 7.59, 0.48], [9.28, 6.51, 8.56], [10.53, 2.83, 5.66], [3.47, 4.54, 10.08], [3.34, 0.14, 0.42], [2.08, 10.78, 7.68], [3.51, 9.61, 9.19], [5.12, 10.94, 4.38], [1.99, 3.86, 7.51], [10.59, 3.28, 3.01], [6.16, 6.38, 4.27], [3.87, 4.04, 5.13], [4.86, 6.88, 9.97], [7.78, 9.37, 7.82], [6.46, 0.91, 8.97], [10.2, 10.03, 5.21], [4.06, 1.24, 6.4], [10.19, 3.35, 8.66], [9.47, 7.37, 6.01], [5.64, 6.28, 7.25], [4.75, 3.6, 7.63], [2.26, 0.17, 3.08], [2.0, 2.11, 5.2], [6.81, 2.14, 5.3], [7.98, 6.39, 10.65], [0.81, 5.16, 5.1], [4.08, 5.43, 2.27], [5.76, 7.5, 1.84], [0.52, 1.1, 9.05], [8.48, 4.25, 4.55]], "Ti": [[7.84, 4.65, 0.29], [8.62, 2.45, 5.57], [9.1, 9.16, 6.57], [4.23, 5.68, 0.22], [10.13, 6.21, 10.16], [3.93, 3.73, 3.18], [10.19, 7.36, 4.28], [7.34, 10.98, 10.3], [0.87, 3.52, 4.43], [8.87, 10.3, 3.77], [2.33, 0.14, 9.47], [0.04, 9.27, 0.91], [6.03, 5.76, 2.58], [9.15, 4.51, 2.94], [2.08, 9.37, 3.62], [10.28, 10.76, 9.43], [3.36, 3.0, 6.63], [3.23, 9.33, 7.25], [2.78, 1.38, 1.6], [3.47, 0.67, 4.73], [8.62, 2.63, 8.55]]}}, "density": {"method": "The volume that VASP's r²SCAN+rVV10 gave after the learned potential's quench.", "known_error": "It was 4% from the measured density (root mean square) in 45 oxide glasses and dense films.", "g_per_cm3": 4.94}, "thermal_conductivity": {"method": "Calculated by the harmonic theory of Allen and Feldman, in r²SCAN+rVV10 without spin, by our plane-wave PAW DFT code. That relaxed the cell's atoms again at its volume, to 0.003 eV/Å, and found its force constants by perturbation theory, at 500 eV and Γ. They were interpolated to 4×4×4 wavevectors, with the long-ranged forces of the Born charges. A mode's diffusivity sums its couplings to the others by the heat flux, and we gave that sum's delta function a Gaussian's standard deviation of 1.1 meV, which is four spacings of the lower half of the modes. The modes have Bose–Einstein statistics, and the structure is frozen at every temperature. Anharmonicity, the long free paths of sound waves, any electrons' heat and a film's interfaces are left out.", "known_error": "It usually reads low, and it failed its check on films. For about 55 bulk oxide glasses at room temperature, it gave a median 0.8 of the measured value, and 0.65 to 1.1 for eight in ten. About a quarter of those were measured as diffusivities, which we multiplied by our own heat capacities. For 19 oxide and nitride films the median was 0.8 too, but that range was 0.5 to 1.6, and it predicted the changes between one laboratory's films no better than assuming none. In–Zn and In–Ga–Zn oxides read 0.45 to 0.75, and no oxide of Hf or Zr could be checked. Other temperatures are nearly unchecked, and the cold values can be much lower still, as Si₃N₄'s was at 100 K.", "at_300_k_w_per_m_k": 0.787, "along_x_y_and_z_at_300_k_w_per_m_k": [0.77, 0.746, 0.847], "by_temperature_w_per_m_k": {"100 K": 0.38, "150 K": 0.532, "200 K": 0.646, "250 K": 0.728, "300 K": 0.787, "400 K": 0.862, "500 K": 0.904, "600 K": 0.929}}, "dielectric_response": {"method": "Perturbation theory in r²SCAN+rVV10 by our DFT code, on a shifted 2×2×2 mesh, with the ions' part from the harmonic modes at Γ. One soft mode can dominate that part in a cell.", "known_error": "These weren't themselves checked against measurements. In 356 oxide cells both constants were a median 2% above those of a method in VASP, whose static constant erred by about 25% against measured oxides. That one was 1.6 to 1.8 times too high for five of nine films with much La or Zr, and only 0.4 to 0.6 of the four highest measured constants, those of Nb₂O₅, SrTa₂O₆, LaLuO₃ and a bismuth borate.", "electronic_dielectric_constant": 4.61, "static_dielectric_constant": 22.7, "mean_born_charges_e": {"La": 4.36, "O": -2.53, "Ti": 4.68}}, "run_times": ["r²SCAN+rVV10 relaxation, perturbation theory with a field and Allen–Feldman sums in our DFT code (98 atoms): 643 s on 16 vCPUs (AMD EPYC)."]}